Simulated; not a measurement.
{"formula": "Ag2ZnGeTe4", "space_group": "I-4", "property": "quasiparticle band gap", "method": {"name": "G₀W₀ from r²SCAN with the DFT code's correction for the incomplete basis, without phonons or spin–orbit coupling, but for the values that name the coupling", "program": "The DFT code, with the basis correction from", "known_error": "In our tests on 29 compounds of Ag, G₀W₀ from r²SCAN with the basis correction and the self-energy's diagonal alone missed 16 measured band gaps by 0.2 eV on average (by 7% in the median) and by 0.4 at worst, and was too wide in 4 and too narrow in 12. It lay from 0.27 eV below to 0.70 eV above the 13 measured optical gaps, which excitons can lower, and differed from them by 9% in the median. Spin–orbit coupling was included in those tests."}, "notes": ["For the gap with spin–orbit coupling, each band edge is moved as the coupling moves it in r²SCAN.", "The remaining notes are on the crystal's structure and ground state.", "The ground state's two gaps alone don't show whether spin–orbit coupling has inverted the bands."], "values": {"band_gap_eV": 0.98, "gap_type": "direct", "valence_top_at": "Γ", "conduction_bottom_at": "Γ", "least_direct_gap_eV": 0.98, "numerical_error_eV": 0.25, "quasiparticle_weight_at_valence_top": 0.74, "quasiparticle_weight_at_conduction_bottom": 0.75, "gap_between_the_same_states_in_r²SCAN_eV": 0.44, "gap_between_the_same_states_with_bare_exchange_eV": 5.7, "band_gap_with_spin_orbit_eV": 0.81, "least_direct_gap_with_spin_orbit_eV": 0.81}, "structure": {"cell": {"a": 6.319, "c": 12.005}, "sites": [["Ag", "2a", 0, 0, 0], ["Ag", "2c", 0, 0.5, 0.25], ["Zn", "2b", 0, 0, 0.5], ["Ge", "2d", 0, 0.5, 0.75], ["Te", "8g", 0.2305, 0.2534, 0.6242]], "relaxed_in": "r²SCAN+rVV10", "starting_structure": "a calculated one, made by putting other elements into a structure from the Materials Project or the Crystallography Open Database and relaxing it with the learned potential PET-OMat"}, "ground_state": {"method": "r²SCAN+rVV10", "program": "dft", "energy_above_hull_meV_per_atom": 0, "band_gap_eV": 0.43, "band_gap_with_spin_orbit_eV": 0.25, "magnetic_order": "none"}, "notes_on_the_results": {"notes": ["G₀W₀ starts from r²SCAN without rVV10, whose gap on this structure is 0.44 eV.", "On 64 k-points, with the screening and the empty bands cut off at 100 eV, G₀W₀'s gap is an unconverged 0.84 eV between the final edge states. Extrapolating the mesh, from 32 and 64 points, changes that by +0.05 eV. The DFT code's own correction for the incomplete basis, taken from two further runs on that finer mesh, one without it and one with it and with the program's own choice of bands and screening cutoff, changes it by +0.10 eV. The numerical error is about ±0.25 eV, mostly from the basis. The basis's share of that error isn't measured for this crystal, but is taken as 40% of the correction, and at least 0.25 eV.", "The compact d levels of Ag and Zn converge very slowly with the basis in GW, so where they form a band edge, the gap rests on the DFT code's correction for that basis, and may be off by a few tenths of an eV. Its accuracy isn't established for Zn, where the error may be larger.", "With the coupling, r²SCAN's least direct gap is 0.27 eV. Its bands are taken not to be inverted, since the states on the gap's two sides don't exchange their weights on the elements.", "As is usual, this G₀W₀ takes only the self-energy's diagonal, and linearises the quasiparticle equation. The weights Z are from the runs without the basis correction.", "The DFT code gives the quasiparticle levels and their correction for the basis, and our own scripts extrapolate them in k-points and interpolate them onto a denser mesh of k-points."]}, "run_times": {"this_property": ["G₀W₀@r²SCAN quasiparticle energies with their ground state, 2 runs (8 atoms, 608 bands, 100 eV screening cutoff): 17 s (32 k-points) and 45 s (4×4×4 k-mesh) on 16 vCPUs (AMD EPYC).", "r²SCAN+rVV10 single point with band energies, 2 runs (8 atoms, 5×5×5 k-mesh): 9 s (bands at 1 k-point) and 13 s (bands at 7 k-points) on 4 vCPUs (AMD EPYC).", "G₀W₀@r²SCAN quasiparticle energies without the basis correction, with their ground state (8 atoms, 4×4×4 k-mesh, 608 bands, 100 eV screening cutoff): 5.6 min on 4 vCPUs (Intel Xeon).", "G₀W₀@r²SCAN quasiparticle energies with the basis correction, with their ground state (8 atoms, 4×4×4 k-mesh, 373 bands, 100 eV screening cutoff): 5.6 min on 4 vCPUs (Intel Xeon).", "r²SCAN single point, 2 runs (8 atoms): 8 s (36 k-points) and 25 s (147 k-points) on 4 vCPUs.", "r²SCAN single point with band energies, 4 runs (8 atoms): from 11 s (5×5×5 k-mesh, bands at 1 k-point) to 51 s (5×5×5 k-mesh, bands at 80 k-points) on 4 vCPUs, summing to 96 s.", "r²SCAN+SOC single point with band energies, 2 runs (8 atoms, 75 k-points): 9 s (bands at 8 k-points) and 16 s (with a search for the band edges over many further k-points) on 16 vCPUs (AMD EPYC).", "Together these used 78 vCPU-minutes."]}}